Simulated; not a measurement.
{"formula": "AgCuS", "space_group": "Cmcm", "property": "lattice thermal conductivity", "of": {"temperature_K": 600}, "method": {"name": "the phonons' Boltzmann equation with three-phonon, four-phonon and isotope scattering, and wave-like tunnelling between branches, on forces from r²SCAN", "program": "The DFT code, phono3py 4.13 and FourPhonon 1.3, with our own scripts for the force constants", "known_error": "In our tests near 300 K, some in PBEsol, crystals that were too anharmonic for this method or had imaginary modes came out at 0.3 to 4 times the measured value."}, "notes": ["Wavevectors q are in the reciprocal axes of the conventional cell. After ≡ comes the shortest equivalent one.", "The remaining notes are on the crystal's structure and ground state.", "r²SCAN puts Cu's and Ag's filled d levels too high, so such a compound's gap is typically 0.6 to 1.1 eV too narrow, and can close."], "caution": "Some of these results are doubtful; see the notes after them.", "values": {"conductivity_W_per_m_K": null}, "structure": {"cell": {"a": 3.93, "b": 6.767, "c": 8.273}, "sites": [["Ag", "4a", 0, 0, 0], ["Cu", "4c", 0, 0.4708, 0.25], ["S", "4c", 0, 0.8072, 0.25]], "relaxed_in": "r²SCAN", "starting_structure": "a measured one from the Crystallography Open Database"}, "measured": ["The measured thermal conductivity of the lattice is about 0.5 W/(m K), over a range that takes in superionic phases above 361 K, from 300 to 550 K (quoted by Guin and Biswas, Physical Chemistry Chemical Physics, 2015).", "Defects scatter too, so a real sample's value tends to lie below a perfect crystal's."], "ground_state": {"method": "r²SCAN", "program": "dft", "energy_above_hull_meV_per_atom": 17, "magnetic_order": "none"}, "notes_on_the_results": {"notes": ["The conductivity isn't settled, since in displacements as large as thermal motion's at 600 K the cubic forces are 40.5% of the harmonic ones, and we trust force constants of the lattice at rest only up to 30%. The fitted force constants give no imaginary phonon.", "Its phonons' widths are on average 29.0% of their frequencies, counting none as over 100%, where we trust this perturbation theory only up to 8%. Without four-phonon scattering, whose calculated rates are unsure once they are so high, the mean width would be 13.7%. The solution itself came to 0.49 W/(m K), as a mean over directions. That and the figures below may be far off, and count as no values. In our tests, crystals that were too anharmonic mostly came out at 0.4 to 0.9 times their measured conductivities, but CuI at 4 times. The force constants were fitted to the forces in 156 randomly displaced supercells, with Born charges found by perturbation theory with r²SCAN.", "By direction, the solution came to 0.44 W/(m K) along a, 0.48 along b and 0.54 along c.", "The heat capacity is 2.22 MJ/(m³ K). In displacements as large as classical thermal motion's, the cubic forces are 40% of the harmonic ones. The strongest bonds set that figure, which says little of a loosely held atom. Over all the modes, most of which carry little heat, the phonons' widths are on average 29.0% of their frequencies, and would be 13.7% without four-phonon scattering. Four-phonon collisions make 47% of the scattering of those that carry the heat.", "Half of the heat is carried by phonons below 57 cm⁻¹, and nine tenths below 287, in a spectrum that reaches 362 and whose widest gap runs from 167 to 232. Half is carried by free paths of over 0.58 nm, in modes that hold 5.8% of the heat capacity. Half is carried by phonons that are faster than 1.7 km/s, and half by those that live longer than 0.35 ps. These medians follow whichever modes still carry the heat, so more scattering can raise them.", "By frequency, in steps of 50 cm⁻¹ from zero, the shares of the heat are 48, 15, 17, 2, 1, 9 and 7%. By branch, counted from the lowest at each wavevector, the first 6 carry 15, 19, 12, 2, 6 and 2%, and the other 12 together 44%.", "These are the 8 modes with the largest shares of the heat on this mesh of 2,142 wavevectors, each with its number of equivalent wavevectors, its frequency, speed and lifetime, and their joint share: branch 3 at q = (0, 1/9, 0), ×2, 21 cm⁻¹, 3.6 km/s, 9.3 ps, 2.9%; branch 2 at q = (0, 1/9, 0), ×2, 10 cm⁻¹, 1.7 km/s, 31 ps, 2.2%; branch 3 at q = (0, 1/9, 1/7), ×4, 23 cm⁻¹, 3.0 km/s, 4.5 ps, 1.7%; branch 2 at q = (1/17, 0, 0), ×2, 9 cm⁻¹, 1.8 km/s, 24 ps, 1.6%; branch 2 at q = (0, 1/9, 1/7), ×4, 16 cm⁻¹, 2.1 km/s, 7.5 ps, 1.4%; branch 2 at q = (1/17, 1/9, 1/7), ×8, 18 cm⁻¹, 2.1 km/s, 4.2 ps, 1.3%; branch 3 at q = (1/17, 0, 0), ×2, 21 cm⁻¹, 3.8 km/s, 4.1 ps, 1.2%; branch 2 at q = (1/17, 1/9, 0), ×4, 13 cm⁻¹, 1.7 km/s, 11 ps, 1.2%. The modes nearest Γ also stand for the longer waves that the mesh misses, so their shares, and those of the lowest frequencies, depend on the mesh. The four-phonon rates are sampled at random, so the lifetime and share of a mode that is scattered mostly that way can be far off.", "It would be 62% higher without four-phonon scattering, the same with one isotope of each element, and 1% lower by relaxation times, which treat every collision as resisting the flow. Tunnelling between modes gives 43% of it, or 0.21 W/(m K), which is left out of the shares of the heat above. Our own correction for the longest sound waves, which phono3py's mesh samples poorly, gives 5% of the conductivity. In grains of 100 nm, whose walls scatter every phonon, it is 0.47 W/(m K), or 96% as much. That includes 0.21 W/(m K) of tunnelling, which was calculated again with the walls' scattering added to the modes' widths. Of the heat in those grains, tunnelling aside, half is carried below 65 cm⁻¹ and nine tenths below 289, and the lowest three branches carry 43%. With tunnelling, the conductivity within such a grain is 0.43 W/(m K) along a, 0.46 along b and 0.53 along c. Tunnelling isn't calculated again for the mean values without four-phonon scattering and with one isotope of each element, but is held at 0.21 W/(m K).", "By the fitted force constants, the lowest optical mode at Γ is 34 cm⁻¹, moving the atoms mostly along b, with 96% of its kinetic energy on Ag; and the lowest mode of the waves that double the cell, at the zone-boundary point q = (1, 0, 0) ≡ (0, 1, 0), is 20 cm⁻¹, moving the atoms mostly along b, with 94% of its kinetic energy on Ag. Under 40 cm⁻¹ the fit can be off by tens of cm⁻¹, and can hide a weak instability. A mode can be low because its atoms are heavy, so these shares needn't show which atom is held most loosely.", "At 600 K its phonons are strongly damped. Heat then also shifts their frequencies, which is left out, and can change the value by a third or more.", "A separate calculation of its harmonic spectrum, by frozen waves, found no imaginary mode at its own wavevectors.", "The remaining notes are on the crystal's structure and ground state.", "The crystal's relaxation began in space group Cmc2_1 with 6 atoms in the primitive cell, and ended within 0.03 Å of the higher symmetry of space group Cmcm."]}, "run_times": {"this_property": ["Drawing of randomly displaced supercells: 1 s on 4 vCPUs (Intel Xeon).", "r²SCAN single point, 148 runs: from 9 s (18 atoms, 63 k-points) to 48 s (30 atoms, 80 k-points) on 16 vCPUs (AMD EPYC), summing to 45 min.", "r²SCAN single point, 12 runs (18 atoms): from 22 s to 39 s (both of those: 48 k-points) on 4 vCPUs (AMD EPYC), summing to 5.9 min.", "r²SCAN DFPT permittivity and Born charges with their ground state (6 atoms, 384 k-points, further k-points of its own for the field's response): 49 s on 16 vCPUs (AMD EPYC).", "phono3py and FourPhonon, phonon Boltzmann transport with three-phonon scattering and randomly sampled four-phonon processes, after a fit of force constants to given forces (6 atoms, 2,142 three-phonon q-points): 4.3 min on 16 vCPUs (AMD EPYC).", "Together these used 14 vCPU-hours."]}}